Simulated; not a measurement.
{"material": "amorphous Zn₆₈Sn₂₅Al₇ oxide", "nominal_atomic_percent": {"Al": 3.06, "O": 56.24, "Sn": 10.94, "Zn": 29.76}, "how_its_cells_were_made": "The learned potential PET-MAD-S 1.6 cooled 6 melts of about 100 atoms (starting temperature 3100 to 3600 K) at 67 to 230 K/ps, with its pressure corrected to DFT's, to 45% of their starting temperature, and then to 300 K in a few ps. VASP, in r²SCAN+rVV10 without spin, then relaxed each glass's atoms and volume at 0 K. Springs kept the hot anions from pairing. So fast a quench leaves more disorder than a real glass has, and the composition may really crystallise or unmix.", "cell": "Number 6 of 6. One cell's values scatter about the glass's.", "atoms_in_the_cell": {"Al": 2, "O": 55, "Sn": 11, "Zn": 30}, "structure": {"method": "A learned potential's quench, last relaxed in r²SCAN+rVV10 by our DFT code.", "cubic_cell_side_angstrom": 10.618, "positions_angstrom": {"Al": [[9.19, 3.25, 9.06], [1.78, 9.78, 3.36]], "O": [[10.3, 10.35, 7.83], [5.06, 9.99, 8.56], [1.66, 8.38, 9.07], [2.3, 0.7, 7.75], [9.33, 1.1, 1.97], [3.6, 9.24, 6.23], [0.43, 10.21, 10.49], [6.15, 7.53, 7.01], [8.48, 4.01, 4.0], [1.59, 5.38, 8.29], [0.14, 5.72, 2.47], [8.37, 4.09, 7.75], [1.98, 0.11, 1.92], [2.05, 2.87, 2.68], [4.95, 8.98, 1.7], [4.32, 0.89, 3.19], [1.72, 0.34, 4.7], [2.77, 3.61, 5.71], [1.02, 8.02, 6.15], [8.6, 7.28, 4.98], [3.51, 6.24, 6.13], [7.06, 1.2, 3.67], [7.52, 9.88, 6.91], [0.09, 2.28, 5.68], [0.18, 2.73, 8.4], [2.52, 7.73, 0.97], [3.03, 8.57, 3.61], [6.4, 0.5, 0.84], [1.56, 2.16, 0.11], [4.2, 5.82, 9.08], [7.34, 3.55, 1.33], [8.42, 9.57, 9.86], [3.07, 5.79, 3.36], [2.21, 5.07, 0.38], [7.66, 9.09, 2.44], [8.39, 1.78, 9.52], [5.61, 6.49, 3.78], [6.03, 9.44, 4.63], [6.37, 7.79, 10.27], [5.47, 3.75, 3.75], [2.98, 3.12, 8.57], [9.88, 7.47, 0.36], [10.33, 5.14, 5.71], [5.66, 2.37, 8.94], [3.66, 0.44, 10.46], [5.24, 4.3, 6.56], [4.93, 1.05, 6.32], [0.3, 8.84, 3.09], [4.52, 3.01, 0.89], [8.0, 6.24, 2.12], [5.06, 5.86, 1.3], [9.95, 4.26, 10.29], [9.53, 7.37, 8.03], [9.47, 10.21, 4.82], [7.63, 2.2, 6.1]], "Sn": [[4.13, 1.18, 8.54], [10.18, 8.71, 9.36], [5.98, 10.37, 2.74], [3.47, 4.78, 7.49], [4.04, 7.32, 2.33], [3.26, 1.66, 1.53], [1.28, 3.87, 9.73], [5.55, 9.45, 6.67], [4.33, 5.02, 4.76], [9.13, 3.57, 5.88], [6.48, 4.99, 2.44]], "Zn": [[8.23, 2.51, 2.76], [9.42, 5.53, 0.98], [9.49, 5.77, 3.96], [7.07, 7.83, 3.97], [9.3, 9.99, 2.91], [10.18, 8.37, 4.98], [0.29, 6.36, 7.09], [8.33, 0.24, 8.31], [1.78, 4.74, 2.34], [2.04, 9.29, 7.41], [4.17, 4.67, 0.09], [1.65, 2.52, 6.99], [7.87, 7.93, 0.79], [5.74, 6.98, 8.77], [0.41, 1.12, 1.23], [8.33, 0.47, 0.42], [6.25, 2.37, 0.19], [2.35, 9.58, 0.16], [5.59, 9.55, 10.42], [3.64, 0.31, 5.05], [7.8, 0.35, 5.31], [0.67, 7.48, 1.74], [2.72, 7.71, 5.27], [6.58, 3.21, 7.5], [0.14, 0.31, 6.02], [1.6, 2.46, 4.42], [0.77, 0.89, 9.08], [2.43, 6.74, 9.79], [5.86, 2.22, 4.92], [8.07, 7.76, 6.89]]}}, "density": {"method": "The volume that VASP's r²SCAN+rVV10 gave after the learned potential's quench.", "known_error": "It was 4% from the measured density (root mean square) in 45 oxide glasses and dense films.", "g_per_cm3": 5.83}, "thermal_conductivity": {"method": "Calculated by the harmonic theory of Allen and Feldman, in r²SCAN+rVV10 without spin, by our plane-wave PAW DFT code. That relaxed the cell's atoms again at its volume, to 0.003 eV/Å, and found its force constants by perturbation theory, at 500 eV and Γ. They were interpolated to 4×4×4 wavevectors, with the long-ranged forces of the Born charges. A mode's diffusivity sums its couplings to the others by the heat flux, and we gave that sum's delta function a Gaussian's standard deviation of 1 meV, which is four spacings of the lower half of the modes. The modes have Bose–Einstein statistics, and the structure is frozen at every temperature. Anharmonicity, the long free paths of sound waves, any electrons' heat and a film's interfaces are left out.", "known_error": "It usually reads low, and it failed its check on films. For about 55 bulk oxide glasses at room temperature, it gave a median 0.8 of the measured value, and 0.65 to 1.1 for eight in ten. About a quarter of those were measured as diffusivities, which we multiplied by our own heat capacities. For 19 oxide and nitride films the median was 0.8 too, but that range was 0.5 to 1.6, and it predicted the changes between one laboratory's films no better than assuming none. In–Zn and In–Ga–Zn oxides read 0.45 to 0.75, and no oxide of Hf or Zr could be checked. Other temperatures are nearly unchecked, and the cold values can be much lower still, as Si₃N₄'s was at 100 K.", "at_300_k_w_per_m_k": 0.765, "along_x_y_and_z_at_300_k_w_per_m_k": [0.741, 0.73, 0.825], "by_temperature_w_per_m_k": {"100 K": 0.443, "150 K": 0.576, "200 K": 0.664, "250 K": 0.724, "300 K": 0.765, "400 K": 0.815, "500 K": 0.842, "600 K": 0.857}}, "dielectric_response": {"method": "Perturbation theory in r²SCAN+rVV10 by our DFT code, on a shifted 2×2×2 mesh, with the ions' part from the harmonic modes at Γ. One soft mode can dominate that part in a cell.", "known_error": "These weren't themselves checked against measurements. In 356 oxide cells both constants were a median 2% above those of a method in VASP, whose static constant erred by about 25% against measured oxides. That one was 1.6 to 1.8 times too high for five of nine films with much La or Zr, and only 0.4 to 0.6 of the four highest measured constants, those of Nb₂O₅, SrTa₂O₆, LaLuO₃ and a bismuth borate.", "electronic_dielectric_constant": 4.1, "static_dielectric_constant": 13.2, "mean_born_charges_e": {"Al": 2.71, "O": -2.04, "Sn": 3.91, "Zn": 2.13}}, "notes_on_the_results": {"remarks": ["1 of the 6 melts showed Bragg peaks at first, and ended amorphous only when cooled again, faster."]}, "run_times": ["r²SCAN+rVV10 relaxation, perturbation theory with a field and Allen–Feldman sums in our DFT code (98 atoms): 595 s on 16 vCPUs (AMD EPYC)."]}